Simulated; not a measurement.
{"formula": "CeI2Br2", "space_group": "C2/c", "property": "orbital make-up of the electronic states", "method": {"name": "r²SCAN+rVV10, with Löwdin's projections of the states", "program": "our DFT code", "known_error": "In our tests on 61 crystals, our DFT code and VASP agreed within 0.05 eV on a centre and 1 point on a share nine times in ten, but another choice of orbitals often changes a share by 10 to 60% of itself, and typically moves a centre by 0.1 eV, or by 0.3 for an early metal's d and 0.7 for a metal's p."}, "notes": ["Our DFT code projects the states on free atoms' orbitals, made orthogonal by Löwdin's method, and our own script averages over energy, so counts and shares are approximate.", "A shell's centre is the mean energy of the middle 80% of its filled states, over all its element's atoms, and its marks are the means around their 10% and 90% points. Its count includes its share of the bonds, so a formally empty shell has one too.", "Energies are from the valence-band top, and states are counted down to −12 eV, or −17 for Ce 5d, I 5p and Br 4p. A shell may have gaps between its marks, so its centre is a mean and needn't be a level. Weight in a distant band can pull a mark far out, and the centre too.", "The shares of the highest filled and the lowest empty state are means over any states that are degenerate with them. Those within 0.3 eV can differ, since a flatter band nearby can outweigh that state.", "The rest of the states lies in shells that aren't named, such as most elements' outer s, or in no orbital, as between the atoms. Most metals' empty p shells aren't projected on, so their neighbours' counts and shares take in part of that weight.", "The d shell of Ce is wide enough to take in part of the neighbours' states, so its weight in the filled states can be too high.", "These states are calculated without spin–orbit coupling, which would split Br 4p, Ce 4f and I 5p.", "The remaining notes are on the crystal's structure and ground state.", "r²SCAN leaves the 4f electron of trivalent Ce at the Fermi level, which can make an insulator a metal. A partly filled 4f shell has several states in r²SCAN, and a calculation can end in one that is up to 0.1 eV per atom above the lowest.", "With spin–orbit coupling a gap in r²SCAN+rVV10 is usually too narrow, so it needn't be nearer the real one than the gap without."], "caution": "The crystal's structure or ground state is in some doubt; see the notes after the results.", "structure": {"cell": {"a": 13.411, "b": 8.038, "c": 7.343, "beta": 90.29}, "sites": [["Ce", "4e", 0, 0.1711, 0.25], ["I", "8f", 0.128, 0.1228, 0.9101], ["Br", "8f", 0.1283, 0.3814, 0.4037]], "relaxed_in": "r²SCAN+rVV10", "starting_structure": "a calculated one, made by putting other elements into a structure from the Materials Project or the Crystallography Open Database and relaxing it with the learned potential PET-OMat"}, "values": {"filled_shells": {"Ce 5d": {"electrons_per_atom": 2.1, "centre_eV": null, "lower_mark_eV": null, "upper_mark_eV": -0.9}, "Ce 4f": {"electrons_per_atom": 1.0, "centre_eV": -0.72, "lower_mark_eV": -1.5, "upper_mark_eV": -0.3}, "I 5p": {"electrons_per_atom": 5.1, "centre_eV": -1.26, "lower_mark_eV": -2.4, "upper_mark_eV": -0.3}, "Br 4p": {"electrons_per_atom": 5.2, "centre_eV": -1.26, "lower_mark_eV": -2.3, "upper_mark_eV": -0.5}}, "shares_within_0.3_eV_of_the_valence_band_top_percent": {"I 5p": 69, "Br 4p": 21, "Ce 4f": 7, "Ce 5d": 2, "the rest": 1}, "shares_within_0.3_eV_of_the_conduction_band_bottom_percent": {"Ce 4f": 96, "Br 4p": 2, "I 5p": 2, "Ce 5d": 1}, "shares_of_the_highest_filled_state_percent": {"I 5p": 66, "Br 4p": 30, "Ce 4f": 3, "Ce 5d": 1, "the rest": 1}, "shares_of_the_lowest_empty_state_percent": {"Ce 4f": 100}}, "ground_state": {"method": "r²SCAN+rVV10", "program": "our DFT code", "energy_above_hull_meV_per_atom": 141, "magnetic_order": "none"}, "notes_on_the_results": {"notes": ["Part of Ce 5d lies far down, among the s bands, which pull its lower mark down to −11.0 eV, and can pull its centre too, which comes out at −2.57 eV, so neither is given as a value.", "The remaining notes are on the crystal's structure and ground state.", "At its size, the gap in r²SCAN+rVV10 is typically 20 to 40% too narrow, by our tests, and can be under half the real one.", "Its Ce comes out tetravalent, with no moment, which is doubtful in a compound without N, O, F or Cl: in our tests Ce was trivalent in all 30 such compounds that had a gap and a measured structure, though most of their formulas ask for that. So the real crystal, if it exists, may have moments on Ce, and then a narrower gap or none, whatever the method's usual error."]}, "run_times": {"this_property": ["Our DFT code, r²SCAN+rVV10 single point with density of states (10 atoms, 4×4×4 k-mesh, 8×8×8 k-mesh for the density of states): 56 s on 16 vCPUs (Intel Xeon)."]}}